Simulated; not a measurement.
{"formula": "Ti3NS3", "space_group": "P2_1/m", "property": "Bader charges", "method": {"name": "r²SCAN, with Bader's analysis of the density", "program": "our DFT code", "known_error": "In our tests on over 100 crystals, our DFT code's and VASP's mean charges of an element differed by 0.01 e in the median, and by about 0.3 e at most, in perchlorates, where our DFT code's match a calculation with all the electrons."}, "notes": ["Sites are numbered by element in the order of the structure's list, and are given only where an element's atoms differ by 0.05 e or more.", "A Bader charge is not an oxidation state: in a salt it's usually smaller, and in an alloy it also counts how the atoms share the space.", "Our own script averages the atoms' charges, and gives any maximum of the density on a bond between two like atoms of a non-metal or metalloid to those atoms.", "Electrons between the atoms, as in an electride, count as an atom's unless the density has a maximum there."], "values": {"mean_charges_e": {"Ti": 1.7, "N": -1.9, "S": -1.07}, "charges_of_unlike_sites_e": {"Ti1": 1.64, "Ti2": 1.77, "Ti3": 1.69, "S1": -1.06, "S2": -1.18, "S3": -0.96}, "mean_basin_volumes_Å3": {"Ti": 8.9, "N": 12.4, "S": 22.1}}, "structure": {"cell": {"a": 6.766, "b": 3.298, "c": 9.441, "beta": 90.76}, "sites": [["Ti", "2e", 0.0936, 0.25, 0.3909], ["Ti", "2e", 0.1195, 0.25, 0.8402], ["Ti", "2e", 0.6827, 0.25, 0.3784], ["N", "2e", 0.1181, 0.25, 0.6194], ["S", "2e", 0.1322, 0.25, 0.1287], ["S", "2e", 0.6249, 0.25, 0.6257], ["S", "2e", 0.6303, 0.25, 0.1311]], "relaxed_in": "r²SCAN", "starting_structure": "a calculated one from the Alexandria database"}, "ground_state": {"method": "r²SCAN", "program": "our DFT code", "energy_above_hull_meV_per_atom": 94, "magnetic_order": "none"}, "run_times": {"this_property": ["Our DFT code, r²SCAN single point with Bader charges (14 atoms, 432 k-points): 14 s on 16 vCPUs (AMD EPYC)."]}}